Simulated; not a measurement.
{"material": "amorphous W₇₆Al₂₄", "nominal_atomic_percent": {"Al": 24.0, "W": 76.0}, "how_its_cells_were_made": "The learned potential PET-MAD-S 1.6 cooled 6 melts of about 100 atoms (starting temperature 3200 to 3600 K) at 35 to 340 K/ps, with its pressure corrected to DFT's, to 45% of their starting temperature, and then to 300 K in a few ps. VASP, in r²SCAN at one k-point, without spin, then relaxed each glass's atoms and volume at 0 K. So fast a quench leaves more disorder than a real glass has, and the composition may really crystallise or unmix.", "cell": "Number 2 of 6. One cell's values scatter about the glass's.", "atoms_in_the_cell": {"Al": 24, "W": 76}, "structure": {"method": "A learned potential's quench, relaxed in r²SCAN by VASP.", "cubic_cell_side_angstrom": 11.697, "positions_angstrom": {"Al": [[2.3, 9.66, 8.49], [11.53, 1.28, 5.17], [4.31, 5.73, 8.83], [8.56, 2.25, 9.62], [11.18, 10.92, 0.38], [2.15, 4.21, 1.61], [3.38, 1.99, 1.59], [3.27, 8.34, 5.05], [10.07, 8.7, 10.89], [9.11, 11.47, 8.48], [6.23, 7.25, 9.59], [10.34, 8.48, 4.79], [11.43, 0.96, 2.53], [6.73, 2.71, 3.22], [8.29, 4.95, 3.59], [1.06, 7.24, 4.63], [3.47, 3.4, 4.26], [9.58, 6.09, 1.59], [2.3, 0.97, 3.85], [7.29, 4.6, 9.89], [0.07, 2.78, 7.73], [7.84, 3.4, 5.56], [3.56, 10.44, 3.45], [11.68, 7.78, 9.01]], "W": [[0.48, 9.16, 6.68], [11.13, 3.96, 1.57], [3.5, 6.71, 0.97], [6.34, 6.11, 2.25], [6.56, 0.55, 9.61], [4.83, 4.1, 1.97], [1.25, 8.64, 11.59], [4.08, 0.73, 11.11], [9.51, 8.86, 7.46], [1.86, 11.18, 10.48], [3.43, 6.02, 3.51], [11.01, 6.62, 6.6], [11.33, 10.31, 9.26], [0.72, 3.37, 3.77], [1.95, 11.25, 1.56], [0.75, 6.28, 1.93], [6.77, 2.0, 7.44], [7.52, 0.54, 4.75], [6.04, 8.31, 0.36], [5.29, 10.14, 5.35], [10.63, 5.97, 3.94], [9.95, 2.04, 0.37], [9.47, 2.46, 3.5], [5.77, 4.74, 4.74], [2.0, 6.04, 10.46], [2.06, 7.04, 7.66], [10.5, 3.95, 5.53], [9.43, 1.74, 6.81], [7.91, 3.97, 1.08], [11.54, 5.22, 8.64], [0.64, 3.79, 10.72], [0.88, 0.18, 7.56], [8.83, 11.65, 11.03], [7.93, 9.44, 5.19], [7.76, 9.46, 9.84], [4.4, 8.55, 7.44], [4.85, 8.22, 2.83], [11.17, 1.14, 9.78], [6.07, 2.31, 0.25], [3.81, 5.89, 6.15], [2.76, 10.89, 6.02], [9.73, 4.39, 10.72], [6.55, 5.24, 7.3], [3.95, 9.8, 0.77], [6.9, 10.97, 7.25], [4.93, 1.15, 5.35], [11.0, 8.55, 2.09], [1.13, 1.68, 0.33], [9.07, 4.26, 7.88], [8.6, 9.63, 1.08], [3.61, 8.0, 10.27], [4.36, 3.34, 6.93], [9.55, 10.67, 3.37], [8.11, 0.78, 1.93], [8.24, 7.82, 3.12], [5.13, 2.98, 9.39], [3.38, 3.62, 11.09], [6.37, 11.09, 0.32], [5.97, 7.35, 5.0], [6.9, 8.33, 7.41], [8.45, 6.52, 5.86], [5.14, 9.98, 9.71], [11.21, 6.46, 11.27], [2.23, 2.03, 6.23], [2.31, 4.21, 8.32], [5.39, 5.43, 11.35], [10.06, 10.95, 6.0], [9.03, 6.69, 8.94], [2.02, 8.56, 2.48], [5.2, 0.6, 2.64], [1.44, 4.73, 5.93], [6.6, 10.14, 2.83], [0.75, 10.24, 4.16], [4.18, 0.25, 8.0], [8.02, 6.79, 11.45], [2.27, 1.8, 9.28]]}}, "density": {"method": "The volume that VASP's r²SCAN gave after the learned potential's quench.", "known_error": "Against 31 measured amorphous metals it was 3% high on average, and its root-mean-square error in a change was 9%.", "g_per_cm3": 15.2}, "resistivity": {"method": "Calculated by the Kubo–Greenwood formula, in r²SCAN without spin, by our plane-wave PAW DFT code, at 500 eV on a shifted 3×3×3 mesh. The formula's delta function is broadened to a half-width of 0.1 eV at 1/e of its height. The conductivity is averaged over the axes. The structure is VASP's relaxed one, with no thermal motion, so the temperature enters only by the Fermi function. Spin–orbit coupling, localisation beyond the cell, and a real sample's impurities, voids and surfaces are left out.", "known_error": "It narrowly missed our bar on 93 measured amorphous metals with under 40% of Mn, Fe and Co. It was about 10% low on average, and the root-mean-square error of the logarithm was 26% (32% among films), against 53% for one constant. By a split made afterwards, the 71 that are based on transition metals give 21% against 28%, with 83% of clearly different pairs in the right order, where our bar is 85%. All ten that measure over 300 µΩ cm came out at 0.4 to 0.7 of that. Only one of the 93 held nitrogen, and none was a boride or phosphide of an early transition metal.", "at_300_k_microohm_cm": 167.0, "at_other_broadenings_microohm_cm": {"0.05 eV": 176.0, "0.2 eV": 166.0, "0.4 eV": 157.0}, "notes_on_the_results": {"cautions": ["Among the checked alloys that were calculated at 100 to 200 µΩ cm, one constant did as well as this method (22%), so a small difference from another such alloy may not be real."]}}, "density_of_states": {"method": "Our sums over the same levels, in r²SCAN without spin, by our plane-wave PAW DFT code, each broadened by exp(−x²/s²) with s = 0.15 eV, and counting both spins.", "known_error": "It wasn't checked against measurements. A measured Sommerfeld coefficient is larger than the bare one, by the electrons' coupling to vibrations and spins.", "at_the_fermi_level_per_ev_and_atom": 0.55}, "run_times": ["r²SCAN ground state and Kubo–Greenwood sums in our DFT code (100 atoms): 224 s on 16 vCPUs (AMD EPYC)."]}